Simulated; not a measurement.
{"formula": "Rb2Li2CeSe4", "space_group": "C2/m", "property": "refractive index and optical absorption", "method": {"name": "r²SCAN+rVV10 by independent particles, moved to HSE06's gap, without excitons, local fields, phonons or spin–orbit coupling", "program": "dft", "known_error": "In our tests on 54 crystals with direct gaps over 1.2 eV, it missed the refractive index measured below the gap by 3% on average, while Abbe numbers were about a quarter too high, and absorption near the edge was often only half the measured."}, "notes": ["r²SCAN+rVV10 misplaces the f levels of Ce, so the transitions from or to them are unreliable.", "The onsets share the error of HSE06's gap. In our three tests on gaps that end in an empty f level, HSE06 without spin–orbit coupling lay 0 to 1.1 eV above the measured optical gap.", "Coordinates of k are in the reciprocal axes of the conventional cell.", "The remaining notes are on the crystal's structure and ground state.", "r²SCAN leaves the 4f electron of trivalent Ce at the Fermi level, which can make an insulator a metal. A partly filled 4f shell has several states in r²SCAN, and a calculation can end in one that is up to 0.1 eV per atom above the lowest."], "caution": "Some of these results are doubtful; see the notes after them.", "values": {"refractive_index_at_long_wavelengths": 2.27, "electronic_permittivity": 5.14, "refractive_index_at_589_nm": 2.62, "refractive_index_at_589_nm_by_polarisation": {"nearly perpendicular to the ab plane": 2.38, "at 9° from a": 2.7, "along b": 2.77}, "birefringence_at_long_wavelengths": 0.155, "birefringence_at_589_nm": 0.394, "abbe_number": null, "onset_of_direct_absorption_at_1_per_μm_eV": 2.2, "onset_above_band_gap_eV": 0.37, "onset_of_direct_absorption_at_10_per_μm_eV": 2.52, "direct_absorption_at_589_nm_per_μm": 0.085, "efficiency_of_an_ideal_solar_cell_0.5_μm_thick_by_direct_absorption_percent": 15.1}, "structure": {"cell": {"a": 15.489, "b": 4.296, "c": 7.879, "beta": 109.68}, "sites": [["Rb", "4i", 0.1378, 0, 0.5634], ["Li", "4i", 0.3185, 0, 0.0115], ["Ce", "2a", 0, 0, 0], ["Se", "4i", 0.1944, 0, 0.1661], ["Se", "4i", 0.4834, 0, 0.2312]], "relaxed_in": "r²SCAN+rVV10", "starting_structure": "a calculated one from the Alexandria database"}, "ground_state": {"method": "r²SCAN+rVV10", "program": "dft", "energy_above_hull_meV_per_atom": 0, "magnetic_order": "none"}, "notes_on_the_results": {"notes": ["Every transition is moved up by 1.01 eV, which makes the least direct gap 2.09 eV, as in HSE06. The band gap in HSE06 is 1.83 eV, and without phonons nothing is absorbed between the two.", "The transition across r²SCAN+rVV10's least direct gap, at the zone-boundary point k = (1, 0, −0.5), is forbidden or nearly so: its Kane energy 2|p|²/m is under 0.01 eV. The first transition at that point whose mean Kane energy is 1 eV or more lies 2.52 eV higher.", "Some polarisation reaches 1 per μm at 2.19 eV, and at 2.37 eV all of them do, a spread of 0.18 eV. The first polarisation lies along b and the last at 6° from c, 90° apart.", "Up to 9 eV, the mean ε₂, smoothed by 0.1 eV, has peaks of 4.6 at 2.8 eV, 3.1 at 4.4 eV, 4.4 at 5.5 eV and 6.7 at 7.4 eV.", "Light of 589 nm lies above the direct gap, so the index there is the real part of a complex one, which we haven't tested and which can change fast with the wavelength. The mean index rises by 0.3468 from 656 to 486 nm, for an Abbe number of 4.7, which doesn't count, since the crystal absorbs at or near those wavelengths.", "Sunlight (AM1.5G) offers 18.8 mA/cm² above the band gap of 1.83 eV, of which a film 500 nm thick on a mirror, with no reflection at its front, absorbs 10.8 by direct transitions. With only the radiative loss of a perfect absorber with that gap, a film's efficiency would be 15.1%.", "Spin–orbit coupling, which is left out, narrows the least direct gap by 0.16 eV, and may move the onsets by as much. The absorption at 589 nm could then be much stronger.", "The remaining notes are on the crystal's structure and ground state.", "At its size, the gap in r²SCAN+rVV10 is typically 20 to 40% too narrow, by our tests, and can be under half the real one.", "Its Ce comes out tetravalent, with no moment, which is doubtful in a compound without N, O, F or Cl: in our tests Ce was trivalent in all 30 such compounds that had a gap and a measured structure, though most of their formulas ask for that. So the real crystal, if it exists, may have moments on Ce, and then a narrower gap or none, whatever the method's usual error."]}, "run_times": {"this_property": ["HSE06 single point with band energies (9 atoms, 80 k-points, bands at 4 k-points): 3.5 min on 16 vCPUs (AMD EPYC).", "r²SCAN+rVV10 single point with independent-particle optics (9 atoms, 80 k-points, 107 bands, k·p interpolation between the k-points): 58 s on 4 vCPUs (AMD EPYC).", "r²SCAN+rVV10 single point with independent-particle optics (9 atoms, 80 k-points, 1 k-point for the optics, 27 empty bands): 51 s on 4 vCPUs (AMD EPYC).", "Together these used 63 vCPU-minutes."]}}